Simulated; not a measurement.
{"formula": "Ti2CN", "space_group": "R-3m", "property": "surface energy and work function", "of": {"face": "(1 0 -1 4)", "termination": "Ti2CN, with Ti2CN at 2.14 Å beneath it as cut"}, "method": {"name": "r²SCAN on a slab", "program": "dft", "known_error": "In our r²SCAN tests, work functions were 0.2 eV too low on average and up to 0.7 (37 faces of 16 crystals), and five elements' mean surface energies within 21% of measurement; compounds' are untested."}, "notes": ["The surface stress is rough: in our test on one face of a metal, it went from 0.8 to 1.9 N/m with the mesh and the thickness.", "The cut breaks 43.7 Ti–Ti (3.01 to 3.05 Å), 10.9 Ti–C (2.13 Å) and 10.9 Ti–N (2.15 Å) bonds per nm², for the two new faces together.", "The slab is bare and stoichiometric. A learned potential (PET-OMat) chose its cut and starting positions, from which r²SCAN relaxed it. A reconstruction may have been missed, and no other thickness was tried."], "caution": "The crystal's structure or ground state is in some doubt; see the notes after the results.", "values": {"surface_energy_J_per_m2": 1.57, "work_function_eV": 3.41, "tensile_surface_stress_averaged_over_directions_N_per_m": 3.7, "outer_atoms_move_out_from_slab_middle_A": {"Ti": -0.11, "N": 0.0, "C": 0.04}}, "structure": {"cell": {"a": 3.023, "c": 14.855}, "sites": [["Ti", "6c", 0, 0, 0.2508], ["C", "3a", 0, 0, 0], ["N", "3b", 0, 0, 0.5]], "relaxed_in": "r²SCAN", "starting_structure": "a calculated one from the Materials Project", "slab": {"atoms": 28, "thickness_A": 15.0, "surface_cell": {"a": 3.02, "b": 6.06, "gamma": 90.0}}}, "ground_state": {"method": "r²SCAN", "program": "dft", "energy_above_hull_meV_per_atom": 8, "magnetic_order": "none"}, "notes_on_the_results": {"notes": ["The remaining notes are on the crystal's structure and ground state.", "The crystal lies 8 meV per atom above another structure of this formula, one from our own calculations in space group I4_1/amd."]}, "run_times": {"this_property": ["The learned potential PET-OMat, first guess at the structure, which DFT may not use (4 atoms): 8 s on 4 vCPUs (AMD EPYC).", "The learned potential PET-OMat, screening and relaxations of candidate slabs, 3 runs (at most 112 atoms): from 19 s (1 face) to 54 s (12 faces) on 16 vCPUs (Intel Xeon), summing to 1.7 min.", "r²SCAN relaxation in a fixed cell (28 atoms, 72 k-points, cell with vacuum, 5 steps): 3 s on one H100 GPU.", "r²SCAN relaxation in a fixed cell, 4 runs (cell with vacuum): from 16 s (24 atoms, 84 k-points, 5 steps) to 1.7 min (48 atoms, 42 k-points, 6 steps) on 16 vCPUs (AMD EPYC), summing to 4.0 min.", "r²SCAN single point (28 atoms, 162 k-points, cell with vacuum): 3 s on one H100 GPU.", "r²SCAN single point, 2 runs (4 atoms): 39 s (5,022 k-points) and 43 s (5,148 k-points) on 4 vCPUs.", "r²SCAN single point, 6 runs: from 18 s (8 atoms, 2,772 k-points) to 2.1 min (48 atoms, 99 k-points, cell with vacuum) on 16 vCPUs (AMD EPYC), summing to 5.4 min.", "Together these used 3.0 vCPU-hours and 7 s of an H100.", "These runs were for 5 cuts of its faces together."]}}